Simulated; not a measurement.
{"series": "Wet etching of InCl₂(H₂O)–OIn(OH)₂(H₂O), with 3 further water molecules", "what_changes": "the etchant", "about": "These values are gathered from the members' own records, and the series may have further members that aren't given here. A pair of members is compared in the methods that have both. The methods disagree on it if two put it in opposite orders, each by more than any stated margin, and it's otherwise too close to tell if one is within that margin. Signs are counted likewise. A percentage is null where the mean size is within the margin. Agreement between methods doesn't show that they're right.", "quantities": [{"quantity": "the free-energy barrier at 25 °C, in kJ/mol, as the largest rise from the separate reactants, their complex or an intermediate", "methods_and_checks": ["Each cluster is a free molecule, whose name gives the bond that breaks after a dash, or as atoms 1 and 2 of its SMILES, and one step's rate isn't a film's etch rate. The functionals' values are def2-TZVPD single points by PySCF 2.15.1, in SMD water unless another continuum is named, on B3LYP-D4's structures, which a learned potential proposed, and with B3LYP-D4's vibrations. Any CCSD(T) is Psi4 1.11's DLPNO, with MP2's correction to the basis limit and ωB97M-V's solvation. The separate reactants are the cluster alone, and the etchant with its waters, each at 1 mol/L but for water, which is pure. Every method's barrier is along the path whose top is the lowest found by ωB97M-V, though it may start from a minimum beside that path, and every method's highest free energy is on that same path, which needn't be the lowest by the other methods. These calculations missed their check against measurements. ωB97M-V's barriers are 13 kJ/mol (17%) off on average for molecules in water, and order 49 of 53 clearly different pairs rightly, but its differences are about as far off as the measured ones are large. Against films' etch rates it's 27 kJ/mol (30%) off for Si, Ge and their compounds, and 44 (54%) too low for metals' oxides. It orders only 24 of 35 clear pairs of films rightly, and wrongly makes nitride faster than silica in dilute HF, and Ge slower than Si in H₂O₂.", "A metal starts with at most four neighbours here, fewer than it has in many solids, and so may react far more easily than its film. Its levels include its uptake of water, which is taken to be fast, so they aren't like for like with a nonmetal's. It can take up only the case's own few waters, which it shares with any second metal, so it may still have too few.", {"for": ["OH⁻", "H₃O⁺ (hydrolysis)"], "about": "Water's own path also runs in such a bath, so a barrier above water's doesn't mean that this etchant slows the step."}, {"for": ["HF with H₃O⁺", "HCl"], "about": "The etchant's parts start together, and the cost of bringing them together from a dilute bath is left out."}], "members": [{"member": "water", "note": "Hydrolysis. The cluster's form has OH(In) and OH(In)(In) in place of the named form's O(In)(In) and OH₂(In), since none was found that is clearly lower by ωB97M-V.", "ωB97M-V": 37.8, "PBE0-D3(BJ)": 39.6, "r²SCAN-D4": 35.9, "LC-ωPBE-D3(BJ)": 38.9, "ωB97M-V in C-PCM": 36.8}, {"member": "OH⁻", "note": "Hydrolysis. The cluster's form has OH(In) and OH(In)(In) in place of the named form's O(In)(In) and OH₂(In), since none was found that is clearly lower by ωB97M-V.", "ωB97M-V": 28.8, "PBE0-D3(BJ)": 22.8, "r²SCAN-D4": 27.2, "LC-ωPBE-D3(BJ)": 24.9, "ωB97M-V in C-PCM": 33.0}, {"member": "H₃O⁺ (hydrolysis)", "note": "Hydrolysis. The cluster's form has OH(In) and OH(In)(In) in place of the named form's O(In)(In) and OH₂(In), since none was found that is clearly lower by ωB97M-V.", "ωB97M-V": 42.3, "PBE0-D3(BJ)": 31.4, "r²SCAN-D4": 34.4, "LC-ωPBE-D3(BJ)": 37.0, "ωB97M-V in C-PCM": 58.4}, {"member": "HF", "note": "Binding first. The cluster's form has OH(In) and OH(In)(In) in place of the named form's O(In)(In) and OH₂(In), since none was found that is clearly lower by ωB97M-V.", "ωB97M-V": 36.7, "PBE0-D3(BJ)": 28.7, "r²SCAN-D4": 31.8, "LC-ωPBE-D3(BJ)": 33.2, "ωB97M-V in C-PCM": 39.9}, {"member": "F⁻", "note": "Binding first. The cluster's form has OH(In) and OH(In)(In) in place of the named form's O(In)(In) and OH₂(In), since none was found that is clearly lower by ωB97M-V.", "ωB97M-V": 41.6, "PBE0-D3(BJ)": 36.9, "r²SCAN-D4": 40.7, "LC-ωPBE-D3(BJ)": 40.9, "ωB97M-V in C-PCM": 50.9}, {"member": "HF₂⁻", "note": "Binding first. The cluster's form has OH(In) and OH(In)(In) in place of the named form's O(In)(In) and OH₂(In), since none was found that is clearly lower by ωB97M-V.", "ωB97M-V": 43.2, "PBE0-D3(BJ)": 43.9, "r²SCAN-D4": 37.6, "LC-ωPBE-D3(BJ)": 41.8, "ωB97M-V in C-PCM": 47.6}, {"member": "HF with H₃O⁺", "note": "Binding first. Its zero leaves out the coming together of HF and H₃O⁺ from a dilute bath, whose free energy is +21 kJ/mol by ωB97M-V at 1 mol/L, from three waters round each. The cluster's form has OH(In) and OH(In)(In) in place of the named form's O(In)(In) and OH₂(In), since none was found that is clearly lower by ωB97M-V. Its record lists a doubt.", "ωB97M-V": 46.1, "PBE0-D3(BJ)": 36.8, "r²SCAN-D4": 40.4, "LC-ωPBE-D3(BJ)": 42.2, "ωB97M-V in C-PCM": 50.2}, {"member": "H₃PO₄", "note": "Binding first. The cluster's form has OH(In) and OH(In)(In) in place of the named form's O(In)(In) and OH₂(In), since none was found that is clearly lower by ωB97M-V.", "ωB97M-V": 36.1, "PBE0-D3(BJ)": 23.3, "r²SCAN-D4": 31.5, "LC-ωPBE-D3(BJ)": 32.4, "ωB97M-V in C-PCM": 42.2}, {"member": "HCl", "note": "Binding first. Its zero leaves out the coming together of Cl⁻ and H₃O⁺ from a dilute bath, whose free energy is +22 kJ/mol by ωB97M-V at 1 mol/L, from three waters round each. The cluster's form has OH(In) and OH(In)(In) in place of the named form's O(In)(In) and OH₂(In), since none was found that is clearly lower by ωB97M-V.", "ωB97M-V": 42.3, "PBE0-D3(BJ)": 33.1, "r²SCAN-D4": 37.6, "LC-ωPBE-D3(BJ)": 39.0, "ωB97M-V in C-PCM": 48.8}, {"member": "H₂O₂, keeping its O–O bond", "note": "Binding first. The cluster's form has OH(In) and OH(In)(In) in place of the named form's O(In)(In) and OH₂(In), since none was found that is clearly lower by ωB97M-V.", "ωB97M-V": 37.7, "PBE0-D3(BJ)": 34.3, "r²SCAN-D4": 33.5, "LC-ωPBE-D3(BJ)": 35.9, "ωB97M-V in C-PCM": 42.3}], "agreement": {"margin": 4.0, "all methods": {"on_each_member's_sign": {"agree": 10, "disagree": 0}, "on_each_pair's_order": {"agree": 16, "disagree": 7, "too_close_to_tell": 22}}, "PBE0-D3(BJ) against ωB97M-V": {"on_each_member's_sign": {"agree": 10, "disagree": 0}, "on_each_pair's_order": {"agree": 19, "disagree": 2, "too_close_to_tell": 24}, "mean_difference": -6.18, "mean_absolute_difference_as_percent_of_the_mean_size": 17.0, "mean_absolute_difference_in_changes_between_members_as_percent_of_their_mean_size": 102.6}, "r²SCAN-D4 against ωB97M-V": {"on_each_member's_sign": {"agree": 10, "disagree": 0}, "on_each_pair's_order": {"agree": 21, "disagree": 0, "too_close_to_tell": 24}, "mean_difference": -4.2, "mean_absolute_difference_as_percent_of_the_mean_size": 10.7, "mean_absolute_difference_in_changes_between_members_as_percent_of_their_mean_size": 44.8}, "LC-ωPBE-D3(BJ) against ωB97M-V": {"on_each_member's_sign": {"agree": 10, "disagree": 0}, "on_each_pair's_order": {"agree": 20, "disagree": 0, "too_close_to_tell": 25}, "mean_difference": -2.64, "mean_absolute_difference_as_percent_of_the_mean_size": 7.3, "mean_absolute_difference_in_changes_between_members_as_percent_of_their_mean_size": 39.2}, "ωB97M-V in C-PCM against ωB97M-V": {"on_each_member's_sign": {"agree": 10, "disagree": 0}, "on_each_pair's_order": {"agree": 26, "disagree": 0, "too_close_to_tell": 19}, "mean_difference": 5.75, "mean_absolute_difference_as_percent_of_the_mean_size": 15.2, "mean_absolute_difference_in_changes_between_members_as_percent_of_their_mean_size": 85.5}}}, {"quantity": "the path's highest free energy above the separate reactants at 25 °C, in kJ/mol", "methods_and_checks": ["Each cluster is a free molecule, whose name gives the bond that breaks after a dash, or as atoms 1 and 2 of its SMILES, and one step's rate isn't a film's etch rate. The functionals' values are def2-TZVPD single points by PySCF 2.15.1, in SMD water unless another continuum is named, on B3LYP-D4's structures, which a learned potential proposed, and with B3LYP-D4's vibrations. Any CCSD(T) is Psi4 1.11's DLPNO, with MP2's correction to the basis limit and ωB97M-V's solvation. The separate reactants are the cluster alone, and the etchant with its waters, each at 1 mol/L but for water, which is pure. Every method's barrier is along the path whose top is the lowest found by ωB97M-V, though it may start from a minimum beside that path, and every method's highest free energy is on that same path, which needn't be the lowest by the other methods. These calculations missed their check against measurements. ωB97M-V's barriers are 13 kJ/mol (17%) off on average for molecules in water, and order 49 of 53 clearly different pairs rightly, but its differences are about as far off as the measured ones are large. Against films' etch rates it's 27 kJ/mol (30%) off for Si, Ge and their compounds, and 44 (54%) too low for metals' oxides. It orders only 24 of 35 clear pairs of films rightly, and wrongly makes nitride faster than silica in dilute HF, and Ge slower than Si in H₂O₂.", "A metal starts with at most four neighbours here, fewer than it has in many solids, and so may react far more easily than its film. Its levels include its uptake of water, which is taken to be fast, so they aren't like for like with a nonmetal's. It can take up only the case's own few waters, which it shares with any second metal, so it may still have too few.", {"for": ["OH⁻", "H₃O⁺ (hydrolysis)"], "about": "Water's own path also runs in such a bath, so a barrier above water's doesn't mean that this etchant slows the step."}, {"for": ["HF with H₃O⁺", "HCl"], "about": "The etchant's parts start together, and the cost of bringing them together from a dilute bath is left out."}], "members": [{"member": "water", "ωB97M-V": -15.1, "PBE0-D3(BJ)": 1.2, "r²SCAN-D4": -29.4, "LC-ωPBE-D3(BJ)": -5.2, "ωB97M-V in C-PCM": -45.0}, {"member": "OH⁻", "ωB97M-V": -51.0, "PBE0-D3(BJ)": -35.1, "r²SCAN-D4": -60.0, "LC-ωPBE-D3(BJ)": -37.1, "ωB97M-V in C-PCM": -94.8}, {"member": "H₃O⁺ (hydrolysis)", "ωB97M-V": -40.0, "PBE0-D3(BJ)": -23.8, "r²SCAN-D4": -50.5, "LC-ωPBE-D3(BJ)": -30.4, "ωB97M-V in C-PCM": -55.0}, {"member": "HF", "ωB97M-V": -39.8, "PBE0-D3(BJ)": -12.5, "r²SCAN-D4": -47.2, "LC-ωPBE-D3(BJ)": -22.7, "ωB97M-V in C-PCM": -65.6}, {"member": "F⁻", "ωB97M-V": -10.2, "PBE0-D3(BJ)": -0.1, "r²SCAN-D4": -27.0, "LC-ωPBE-D3(BJ)": 2.2, "ωB97M-V in C-PCM": -53.5}, {"member": "HF₂⁻", "ωB97M-V": -32.4, "PBE0-D3(BJ)": -12.2, "r²SCAN-D4": -50.8, "LC-ωPBE-D3(BJ)": -18.4, "ωB97M-V in C-PCM": -73.5}, {"member": "HF with H₃O⁺", "ωB97M-V": -89.7, "PBE0-D3(BJ)": -63.4, "r²SCAN-D4": -89.2, "LC-ωPBE-D3(BJ)": -74.1, "ωB97M-V in C-PCM": -112.0}, {"member": "H₃PO₄", "ωB97M-V": -54.6, "PBE0-D3(BJ)": -50.6, "r²SCAN-D4": -64.6, "LC-ωPBE-D3(BJ)": -51.3, "ωB97M-V in C-PCM": -43.2}, {"member": "HCl", "ωB97M-V": -67.0, "PBE0-D3(BJ)": -44.9, "r²SCAN-D4": -66.3, "LC-ωPBE-D3(BJ)": -54.2, "ωB97M-V in C-PCM": -99.5}, {"member": "H₂O₂, keeping its O–O bond", "ωB97M-V": -12.5, "PBE0-D3(BJ)": 3.4, "r²SCAN-D4": -29.9, "LC-ωPBE-D3(BJ)": -1.1, "ωB97M-V in C-PCM": -41.0}], "agreement": {"margin": 4.0, "all methods": {"on_each_member's_sign": {"agree": 7, "disagree": 0, "too_close_to_tell": 3}, "on_each_pair's_order": {"agree": 30, "disagree": 10, "too_close_to_tell": 5}}, "PBE0-D3(BJ) against ωB97M-V": {"on_each_member's_sign": {"agree": 7, "disagree": 0, "too_close_to_tell": 3}, "on_each_pair's_order": {"agree": 38, "disagree": 1, "too_close_to_tell": 6}, "mean_difference": 17.4, "mean_absolute_difference_as_percent_of_the_mean_size": 42.3, "mean_absolute_difference_in_changes_between_members_as_percent_of_their_mean_size": 27.2}, "r²SCAN-D4 against ωB97M-V": {"on_each_member's_sign": {"agree": 10, "disagree": 0}, "on_each_pair's_order": {"agree": 37, "disagree": 0, "too_close_to_tell": 8}, "mean_difference": -10.3, "mean_absolute_difference_as_percent_of_the_mean_size": 25.5, "mean_absolute_difference_in_changes_between_members_as_percent_of_their_mean_size": 26.7}, "LC-ωPBE-D3(BJ) against ωB97M-V": {"on_each_member's_sign": {"agree": 8, "disagree": 0, "too_close_to_tell": 2}, "on_each_pair's_order": {"agree": 40, "disagree": 0, "too_close_to_tell": 5}, "mean_difference": 12.0, "mean_absolute_difference_as_percent_of_the_mean_size": 29.1, "mean_absolute_difference_in_changes_between_members_as_percent_of_their_mean_size": 14.4}, "ωB97M-V in C-PCM against ωB97M-V": {"on_each_member's_sign": {"agree": 10, "disagree": 0}, "on_each_pair's_order": {"agree": 31, "disagree": 7, "too_close_to_tell": 7}, "mean_difference": -27.1, "mean_absolute_difference_as_percent_of_the_mean_size": 71.2, "mean_absolute_difference_in_changes_between_members_as_percent_of_their_mean_size": 60.0}}}, {"quantity": "the free energy of the whole reaction with the neutral reagent, between separate molecules with no explicit water at 25 °C, in kJ/mol", "methods_and_checks": ["Each cluster is a free molecule, whose name gives the bond that breaks after a dash, or as atoms 1 and 2 of its SMILES, and one step's rate isn't a film's etch rate. The functionals' values are def2-TZVPD single points by PySCF 2.15.1, in SMD water unless another continuum is named, on B3LYP-D4's structures, which a learned potential proposed, and with B3LYP-D4's vibrations. Any CCSD(T) is Psi4 1.11's DLPNO, with MP2's correction to the basis limit and ωB97M-V's solvation. The separate reactants are the cluster alone, and the etchant with its waters, each at 1 mol/L but for water, which is pure.", "Against eight measured equilibria, ωB97M-V's net reactions are 28 kJ/mol (109%) too favourable for the four in which HF replaces a borate's OH, and 6 (47%) off on average for the rest.", {"for": ["HF"], "about": "Against the NBS tables (Wagman et al., J. Phys. Chem. Ref. Data 11, Suppl. 2, 1982), ωB97M-V in SMD hydrates a lone HF 14 kJ/mol (43%) too weakly, and a water 4 kJ/mol (16%) too strongly, which by itself makes the side with HF too high."}], "members": [{"member": "water", "note": "The form of [OH][In]([OH])(<-[OH2])[O][In](<-[OH2])([Cl])[Cl] that is used has OH(In) and OH(In)(In) in place of the named form's O(In)(In) and OH₂(In), since none was found that is clearly lower by ωB97M-V.", "ωB97M-V": 41.2, "PBE0-D3(BJ)": 46.3, "r²SCAN-D4": 44.8, "LC-ωPBE-D3(BJ)": 46.3, "CCSD(T)": 41.1, "ωB97M-V in C-PCM": 45.7}, {"member": "HF", "note": "The form of [OH][In]([OH])(<-[OH2])[O][In](<-[OH2])([Cl])[Cl] that is used has OH(In) and OH(In)(In) in place of the named form's O(In)(In) and OH₂(In), since none was found that is clearly lower by ωB97M-V.", "ωB97M-V": 5.3, "PBE0-D3(BJ)": 12.0, "r²SCAN-D4": 8.1, "LC-ωPBE-D3(BJ)": 8.1, "CCSD(T)": 8.6, "ωB97M-V in C-PCM": 13.4}, {"member": "H₃PO₄", "note": "The form of [OH][In]([OH])(<-[OH2])[O][In](<-[OH2])([Cl])[Cl] that is used has OH(In) and OH(In)(In) in place of the named form's O(In)(In) and OH₂(In), since none was found that is clearly lower by ωB97M-V.", "ωB97M-V": 1.4, "PBE0-D3(BJ)": 4.1, "r²SCAN-D4": 5.5, "LC-ωPBE-D3(BJ)": 3.1, "CCSD(T)": 0.6, "ωB97M-V in C-PCM": 4.7}, {"member": "HCl", "note": "The form of [OH][In]([OH])(<-[OH2])[O][In](<-[OH2])([Cl])[Cl] that is used has OH(In) and OH(In)(In) in place of the named form's O(In)(In) and OH₂(In), since none was found that is clearly lower by ωB97M-V.", "ωB97M-V": -40.0, "PBE0-D3(BJ)": -38.8, "r²SCAN-D4": -35.1, "LC-ωPBE-D3(BJ)": -33.4, "CCSD(T)": -39.8, "ωB97M-V in C-PCM": -34.4}, {"member": "H₂O₂, keeping its O–O bond", "note": "The form of [OH][In]([OH])(<-[OH2])[O][In](<-[OH2])([Cl])[Cl] that is used has OH(In) and OH(In)(In) in place of the named form's O(In)(In) and OH₂(In), since none was found that is clearly lower by ωB97M-V.", "ωB97M-V": 49.4, "PBE0-D3(BJ)": 54.3, "r²SCAN-D4": 49.1, "LC-ωPBE-D3(BJ)": 55.9, "CCSD(T)": 48.7, "ωB97M-V in C-PCM": 55.5}], "agreement": {"margin": 4.0, "all methods": {"on_each_member's_sign": {"agree": 4, "disagree": 0, "too_close_to_tell": 1}, "on_each_pair's_order": {"agree": 9, "disagree": 0, "too_close_to_tell": 1}}, "PBE0-D3(BJ) against ωB97M-V": {"on_each_member's_sign": {"agree": 4, "disagree": 0, "too_close_to_tell": 1}, "on_each_pair's_order": {"agree": 9, "disagree": 0, "too_close_to_tell": 1}, "mean_difference": 4.12, "mean_absolute_difference_as_percent_of_the_mean_size": 15.0, "mean_absolute_difference_in_changes_between_members_as_percent_of_their_mean_size": 6.1}, "r²SCAN-D4 against ωB97M-V": {"on_each_member's_sign": {"agree": 4, "disagree": 0, "too_close_to_tell": 1}, "on_each_pair's_order": {"agree": 9, "disagree": 0, "too_close_to_tell": 1}, "mean_difference": 3.02, "mean_absolute_difference_as_percent_of_the_mean_size": 11.4, "mean_absolute_difference_in_changes_between_members_as_percent_of_their_mean_size": 5.4}, "LC-ωPBE-D3(BJ) against ωB97M-V": {"on_each_member's_sign": {"agree": 4, "disagree": 0, "too_close_to_tell": 1}, "on_each_pair's_order": {"agree": 9, "disagree": 0, "too_close_to_tell": 1}, "mean_difference": 4.54, "mean_absolute_difference_as_percent_of_the_mean_size": 16.5, "mean_absolute_difference_in_changes_between_members_as_percent_of_their_mean_size": 6.2}, "CCSD(T) against ωB97M-V": {"on_each_member's_sign": {"agree": 4, "disagree": 0, "too_close_to_tell": 1}, "on_each_pair's_order": {"agree": 9, "disagree": 0, "too_close_to_tell": 1}, "mean_difference": 0.38, "mean_absolute_difference_as_percent_of_the_mean_size": 3.7, "mean_absolute_difference_in_changes_between_members_as_percent_of_their_mean_size": 4.2}, "ωB97M-V in C-PCM against ωB97M-V": {"on_each_member's_sign": {"agree": 4, "disagree": 0, "too_close_to_tell": 1}, "on_each_pair's_order": {"agree": 9, "disagree": 0, "too_close_to_tell": 1}, "mean_difference": 5.52, "mean_absolute_difference_as_percent_of_the_mean_size": 20.1, "mean_absolute_difference_in_changes_between_members_as_percent_of_their_mean_size": 5.1}}}]}